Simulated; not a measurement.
{"formula": "Ca3Mg7Al2", "space_group": "R-3m", "property": "electric field gradients and quadrupole couplings", "method": {"name": "r²SCAN", "program": "dft", "known_error": "In our tests on 74 crystals, 83 quadrupole couplings of various elements lay typically 10% from the measured ones, and within 25% four times in five, though small ones can be far off."}, "notes": ["The gradients are for atoms at rest. Vzz is the tensor's principal value of largest size. A coupling is the size of eQVzz/h, for the isotope's tabulated quadrupole moment Q (Stone, IAEA, INDC(NDS)-0833, 2021). A site's number counts its element's sites in the structure's order."], "caution": "Some of these results are doubtful; see the notes after them.", "values": {"sites": {"Ca1": {"Vzz_1e21_V_per_m2": 0.8, "asymmetry": 0.0, "isotope": "43Ca", "quadrupole_coupling_size_MHz": 0.794, "highest_NQR_line_MHz": 0.17}, "Ca2": {"Vzz_1e21_V_per_m2": null}, "Mg1": {"Vzz_1e21_V_per_m2": -0.14, "asymmetry": 0.0, "isotope": "25Mg", "quadrupole_coupling_size_MHz": 0.671, "highest_NQR_line_MHz": 0.201}, "Mg2": {"Vzz_1e21_V_per_m2": 0.41, "asymmetry": 0.47, "isotope": "25Mg", "quadrupole_coupling_size_MHz": 1.99, "highest_NQR_line_MHz": 0.574}, "Al": {"Vzz_1e21_V_per_m2": -2.31, "asymmetry": 0.0, "Vzz_axis": "along c", "isotope": "27Al", "quadrupole_coupling_size_MHz": 8.19, "highest_NQR_line_MHz": 2.46}}}, "structure": {"cell": {"a": 6.081, "c": 29.008}, "sites": [["Ca", "3a", 0, 0, 0], ["Ca", "6c", 0, 0, 0.1443], ["Mg", "3b", 0, 0, 0.5], ["Mg", "18h", 0.1655, 0.8345, 0.2541], ["Al", "6c", 0, 0, 0.3337]], "relaxed_in": "r²SCAN", "starting_structure": "a calculated one from the Alexandria database"}, "ground_state": {"method": "r²SCAN", "program": "dft", "energy_above_hull_meV_per_atom": 64, "magnetic_order": "none"}, "notes_on_the_results": {"notes": ["In 10²¹ V/m², Vzz comes out as −0.11 (asymmetry 0.00) at Ca2. That isn't given as a value, since it changes much with the k-points.", "By Löwdin's projections, Al's p orbital along the axis of Vzz holds 1.27 electrons, and the two across it 0.93 each on average. These counts move charge from anions to cations, so they compare only between sites with like neighbours, and to about 0.03 electron. In our tests such counts followed large changes of a gradient, but not always those of about 10%.", "At Ca1, Mg1 and Mg2, a coarser mesh of k-points may change the gradient by up to a quarter, or by 0.04 × 10²¹ V/m² where it is small."]}, "run_times": {"this_property": ["r²SCAN single point with electric field gradients (12 atoms, 784 k-points): 11 s on 16 vCPUs (AMD EPYC).", "r²SCAN single point with electric field gradients (12 atoms, 320 k-points): 13 s on 4 vCPUs (AMD EPYC).", "r²SCAN single point (12 atoms, 320 k-points): 20 s on 4 vCPUs (AMD EPYC).", "Together these used 5.1 vCPU-minutes."]}}